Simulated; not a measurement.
{"fragment": "SiClI3", "formula": "SiClI3", "face": "NiSi(111)", "about": "Part of a network of reactions for the thermal atomic layer deposition of NiSi on itself. The slab was cut from the crystal at rev-vdW-DF2's lattice (a = 5.156, b = 3.364, c = 5.600 Å), and is 8.2 Å thick, with its lowest 57% of atoms held and Ni and Si outermost. In rev-vdW-DF2 it had the lowest surface energy, by only 1 to 3%, of 39 endings of 9 low-index faces that aren't polar, each in its smallest cell, at chemical potentials midway between those of the film's equilibria with its two neighbouring solids. In rev-vdW-DF2's tests of this slab with Cl, CO and an adatom, a finer k-mesh than the energies' moved an energy of adsorption by up to 0.01 eV (0.8%), a wider cell (where the site was the same) by 0.009 eV (0.7%), and more held layers by 0.03 eV (2.3%), where the percentages are of those energies' mean size.", "method": "Plane-wave PAW DFT. rev-vdW-DF2 made the structures and vibrations, from starts that learned potentials proposed, and r²SCAN+rVV10, optB88-vdW and RPBE are single points on those structures. optB88-vdW is close kin to rev-vdW-DF2, so their agreement shows little, and RPBE has no dispersion, so it binds large fragments too weakly. A star marks what is adsorbed. Each fragment is alone in its cell on a clean face, where a film that grows is crowded and rough. Energies are electronic, with no zero-point energy unless they say so. The slab is Ni42Si48, with its lowest 51 atoms held, in a cell of 1.16 nm² by 27.5 Å, with a dipole correction. Its k-mesh is 2×2 shifted for structures and 3×3 shifted for energies, which are extrapolated from a Gaussian smearing of 0.2 eV. Each energy had a search for lower electronic states. rev-vdW-DF2's also tested for a magnet, and the other methods have spin only where it found one. Free molecules and solids were relaxed in rev-vdW-DF2 too, in cells and meshes of their own, and each method has one cutoff for them and the slab. Atoms count as bonded within 1.22 times the sum of their covalent radii plus 0.1 Å, and hollows of different stacking aren't told apart. Wavenumbers are with the slab held still, so by the reduced mass the stretch of a bond to one of its atoms is too low, by up to about half where that atom is much the lighter.", "search": "The learned potential PET-MAD relaxed 112 starts, which were made by bringing the free molecule down onto the face, so a form that lies behind a barrier isn't among them. It then tried 96 changes to the lowest. Another learned potential relaxed 144 more starts. DFT relaxed 5 of the proposed structures.", "known_errors": ["Against 9 binding energies of H, O and small molecules on Ru, Rh and Ir, derived from measurements, the mean absolute error was 0.33 eV (29% of the mean size) in rev-vdW-DF2, 0.49 (43%) in r²SCAN+rVV10, 0.33 (29%) in optB88-vdW and 0.29 (25%) in RPBE. In rev-vdW-DF2, all of them were too strong. RPBE's error is mostly that of NH₃ and two alkanes, which it binds too weakly or not at all. In rev-vdW-DF2, 7 differences between them of over 0.2 eV (0.61 on average) were 25% off, and 100% had the right sign. So rev-vdW-DF2 missed our pass mark (0.2 eV and 25%, with differences under 50% off and 85% right in sign). Trends between faces are barely tested. No measured case had a halogen, a precursor or a large ligand, or was on Mo or a compound.", "A random 75 early fragments were searched again, about three times as hard and from another seed. In rev-vdW-DF2 that found a state over 0.1 eV lower (3% of a mean formation energy) in 6 of them, by at most 0.8 eV. The larger ones among them had had about 50 to 65 starts on PET-MAD, where later ones have 112."], "adsorption_energy_eV": {"reaction": "SiClI3(g) → SiClI3*", "rev-vdW-DF2": -0.76, "r²SCAN+rVV10": -0.81, "optB88-vdW": -0.87, "RPBE": 0.3, "range": "1.17 eV, 171% of their mean size (0.11 eV without RPBE)", "signs": "differ, but only by RPBE's"}, "formation_energy_eV": {"reaction": "HCl(g) + SiH4(g) + 3 HI(g) → SiClI3* + 4 H2(g)", "rev-vdW-DF2": -3.52, "r²SCAN+rVV10": -3.67, "optB88-vdW": -3.71, "RPBE": -2.1, "range": "1.61 eV, 50% of their mean size (0.19 eV without RPBE)", "signs": "agree"}, "desorption": {"about": "Whole, by detailed balance with an ideal gas, assuming that every collision sticks with no barrier, on 15 sites a nm². It may react sooner. The adsorbate's atoms vibrate harmonically on a rigid slab, with imaginary modes and those under 50 cm⁻¹ raised to that, which understates the entropy of what is loosely bound.", "°C": [200, 300, 400], "rev-vdW-DF2_zero_point_change_on_adsorbing_eV": 0.01, "free_energy_of_adsorption_at_10_Pa_eV": {"rev-vdW-DF2": [0.59, 0.86, 1.13], "r²SCAN+rVV10": [0.55, 0.82, 1.08], "optB88-vdW": [0.49, 0.76, 1.02]}, "log10_rate_constant_per_s": {"rev-vdW-DF2": [9.9, 11.1, 12.0], "r²SCAN+rVV10": [9.4, 10.7, 11.6], "optB88-vdW": [8.8, 10.2, 11.1], "range": [1.1, 0.9, 0.9]}, "unbound_at_this_structure_or_too_weakly_bound_for_a_rate_in": ["RPBE"]}, "in_rev-vdW-DF2": {"bonded": "I to 1 Si", "bonds_to_the_slab_Å": {"I4–Si(s)": [3.08]}, "own_bonds_Å": {"Cl1–Si2": 2.05, "Si2–I3": 2.44, "Si2–I4": 2.52, "Si2–I5": 2.45}, "bader_charge_e": 0.03, "bader_charges_e": {"Cl1": -0.71, "Si2": 1.87, "I3": -0.41, "I4": -0.32, "I5": -0.39}, "work_function_eV": {"clean": 4.92, "with_it": 4.6}, "largest_move_of_a_slab_atom_Å": 0.09, "wavenumbers_cm-1": "8 10 15 22 30 36 64 68 104 116 119 191 356 393 535", "poses_and_their_eV_above_it_on_the_structures_mesh": [["I to 1 Si", 0.0], ["I to 1 Si", 0.06]], "structure_Å": "Cl1 0.00 0.00 5.85; Si2 0.31 -0.50 3.88; I3 0.20 -2.92 3.60; I4 -1.58 0.55 2.59; I5 2.47 0.36 3.13; Si(s) -0.12 0.12 -0.09"}, "run_times": ["a search for a fragment's poses with the learned potential PET-MAD (95 atoms): 436 s on 16 vCPUs (AMD EPYC).", "relaxations with a learned potential, and not DFT (95 atoms): 18 s on one shared H100.", "rev-vdW-DF2 relaxation of a slab, 6 runs (90 to 95 atoms): 40 to 557 s each on 16 vCPUs (AMD EPYC, Intel Xeon).", "rev-vdW-DF2 single point on a slab, with a search for lower electronic states, 3 runs (90 to 95 atoms): 25 to 419 s each on 16 vCPUs (AMD EPYC, Intel Xeon).", "r²SCAN+rVV10 single point on a slab, with a search for lower electronic states, 2 runs (90 to 95 atoms): 125 to 171 s each on 16 vCPUs (AMD EPYC).", "optB88-vdW single point on a slab, with a search for lower electronic states, 2 runs (90 to 95 atoms): 38 to 157 s each on 16 vCPUs (AMD EPYC, Intel Xeon).", "RPBE single point on a slab, with a search for lower electronic states, 2 runs (90 to 95 atoms): 40 to 41 s each on 16 vCPUs (AMD EPYC).", "rev-vdW-DF2 force constants of an adsorbate by finite differences in the DFT code (95 atoms): 806 s on 16 vCPUs (Intel Xeon)."]}